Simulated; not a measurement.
{"film": "amorphous In–Ga–Zn oxide (In:Ga:Zn = 2:1:1)", "defect": "one H in an oxygen vacancy", "method": "Plane-wave PAW DFT in VASP 6.6.1, with the potentials In_d, Ga_d_GW, Zn, O and H, at 450 eV, in a periodic amorphous cell of about 72 metal atoms, made self-consistent at the one k-point (¼, ¼, ¼). Each run begins with a rough one in PBEsol, which in a charged cell gives a BRMIX warning, as it starts from neutral atoms. Every run is a single point at a structure that r²SCAN relaxed in our DFT code, in a cell that a learned potential had quenched. A defect's structure is a minimum from a search about one site. It needn't be the lowest there, nor its charge the stable one. The cell has one defect for about 100 O, and a uniform background cancels any charge. Its O are matched to the perfect film's by the least movement, which also names any vacant site, and a distance from the defect is from the nearest of that site and its H. r²SCAN and LAK are meta-GGAs, and HSE06 is a screened hybrid. A shift is a core electron's binding energy, as XPS sees it, less its element's mean in the perfect cell. An initial-state shift has no hole, and is that of the depth of r²SCAN's 1s level, for the metals too. A shift with the hole comes from the cost in total energy of taking an electron from one atom's O 1s, In 3d, Ga 2p or Zn 2p shell and out of the cell, while the valence electrons relax, without spin, and the atoms and the other core electrons are held. That cost less the 1s level's depth is set against its mean over eight O, or two atoms of that metal, drawn at random from the perfect cell, and the difference is added to the initial-state shift. A defect's cell is aligned with the perfect one on the levels of the half of the atoms that lie furthest from the defect. The atoms described are any hydroxyl's O, the nearest metal to any H on metal and, where electrons are trapped, the nearby metal or pair of metals whose spheres gain most s electrons in r²SCAN. Beside an H, those must also match the metals that hold the electrons in our DFT code. If that leaves no O or no metal, the most changed one is added, which is that within 4 Å whose 1s level the defect moves most, up or down. In, Ga and Zn count as bonded to O within 2.65, 2.35 and 2.5 Å, and to H within 2.45, 2.2 and 2.25, and H to O within 1.3.", "film's_making": "The film is modelled by 8 cubic, periodic and stoichiometric cells of 171 atoms, with no surface and no hydrogen of their own. A learned potential cooled each from a melt, at 10 K/ps from 1,900 to 700 K, at no pressure. r²SCAN relaxed the cells to zero pressure, though a cube keeps a shear stress of about 1 GPa, and aged them: it put a vacancy (neutral, and +2) or a proton at each O, or a hydride beside each metal atom, relaxed, undid that and relaxed again, and kept any form that was over 0.04 eV lower with no O–O or metal–metal bond. A wider search can still find lower ones. A sputtered or ALD film isn't made so, and its structure may differ.", "known_errors": "An initial-state shift can have the wrong sign beside a defect: in our first 450 or so defects, r²SCAN's hole added 0.4 to 1.0 eV at a hydroxyl, and took 0.3 to 1.0 eV from a metal with trapped electrons, 0.2 ± 0.1 from a hydride's metal and 0.1 ± 0.2 from an O beside a vacancy. Beside a charged defect that was alone, with no free carriers, the shifts would be roughly 0.2 eV higher for each positive charge and lower for each negative one, which can be 100% of them, and that isn't added. The few drawn atoms leave the zero of the shifts with a hole unsure by about 0.04 eV, or 8% of a shift of 0.5 eV. In five defects' cells, a cutoff of 600 eV or four k-points moved r²SCAN's shifts by at most 0.01 eV, or 2% of their mean size. Between gases, such shifts were within about 5% of those of PySCF with all electrons, though each metal had only two or three gases. No larger cell was tried, and no second code has repeated a film.", "lab_check": "Against hydroxyls' measured O 1s shifts in eight crystalline hydroxides and oxyhydroxides, r²SCAN's were 14% (0.16 eV) off on average, mostly too small, which passes our bar of 25%. LAK's and HSE06's were 12% off. In amorphous InGaZnO₄, ZnGa₂O₄ and ZnAl₂O₄, seven separations of O 1s from a metal's line, less the same in that metal's own oxide, were 92% (0.23 eV) off in r²SCAN, which misses that bar, though the sources themselves scatter by 0.1 to 0.3 eV. The shifts of metal–metal bonds in GaSe and InSe had the right sign and were 33% too small, but are too few for a test. No shift at a vacancy or a hydride was checked.", "series": "XPS shifts: single H atoms in oxygen vacancies in amorphous In–Ga–Zn oxide (In:Ga:Zn = 2:1:1)", "cell": {"name": "cell 6, site 131", "atoms_with_no_defect": "In36 Ga18 Zn18 O99", "side_Å": 13.0, "film's_density_g/cm³": 6.1}, "charge": "−1", "hydrogen_is": "H on metal", "metals_about_the_vacant_site_in_the_perfect_film": "In3", "atoms_within_4_Å_of_the_defect_or_described_below,_by_their_numbers_in_this_cell,_xyz_in_Å": "the vacant site: 1.38 -0.58 -2.13; H 170: 0.00 0.00 0.00; In 25: -0.09 -1.24 -2.69; In 31: 1.51 -0.92 0.14; In 18: 1.42 1.20 -2.62; O 142: 2.54 0.97 -0.74; O 105: -1.38 -0.18 2.04; O 150: -0.33 -2.36 -0.74; O 117: 1.28 -3.05 -2.70; In 28: -1.55 -1.90 0.88; O 124: 0.24 2.52 -1.04; O 78: 1.85 -0.25 2.08; In 12: -1.34 2.47 0.37; O 145: 3.44 -1.67 -0.34; O 87: 0.16 2.32 1.86; In 16: 3.20 -3.04 -1.88; In 14: 1.73 2.54 0.50; O 141: 2.91 1.03 -4.32; O 121: 3.46 -2.34 -3.97; O 158: -0.39 1.68 -3.75; In 23: 0.21 0.70 3.23; Ga 53: 1.66 -2.85 -4.58; O 131: -2.40 1.91 -1.41; O 157: -0.25 -2.23 -4.70; O 82: 1.29 -2.90 1.43; O 143: -3.44 -0.77 0.49; Ga 40: -3.11 0.42 1.97; O 119: -2.24 -1.33 -2.71; In 11: 4.50 -0.40 -4.26; In 27: -3.49 0.08 -1.60; In 0: 4.57 0.82 -0.49; O 97: 2.18 3.18 -2.73", "about_this_form": ["In r²SCAN this form's highest filled level lies over the conduction edge or within 0.3 eV of it, so in a larger cell the band may take its electrons.", "Its H is bonded as at charge +1, and metals nearby trap the two further electrons. Except in Ga-rich films with no In, such forms nearly always lie over their site's form at +1 in HSE06, even with the Fermi level at the conduction edge."], "atoms": [{"line": "O 1s of atom 105", "is": "the most changed O within 4 Å", "neighbours_(and_how_many_O_each_metal_has)": "Ga at 1.83 Å (4 O), In at 2.09 Å (5 O), In at 2.18 Å (6 O)", "from_the_defect_Å": 2.47, "in_the_perfect_film": "Ga at 1.88 Å (4 O), In at 2.12 Å (5 O), In at 2.24 Å (6 O), In at 2.65 Å (6 O)", "moved_from_there_Å": 0.45, "initial-state_shift_in_r²SCAN_eV": -0.47, "of_which_the_change_from_the_perfect_film_eV": -0.52, "shift_with_the_hole_eV": {"r²SCAN": -0.48, "LAK": -0.49, "HSE06": -0.48}}, {"line": "In 3d of atom 31", "is": "the nearest metal to an H on metal", "neighbours": "O at 2.08, 2.13, 2.32, 2.37 and 2.49 Å; H at 1.77 Å; nearest metal In at 3.27 Å", "from_the_defect_Å": 1.77, "in_the_perfect_film": "O at 2.06, 2.12, 2.12, 2.33, 2.35 and 2.53 Å; nearest metal In at 3.20 Å", "moved_from_there_Å": 0.25, "initial-state_shift_in_r²SCAN_eV": 0.13, "of_which_the_change_from_the_perfect_film_eV": -0.2, "shift_with_the_hole_eV": {"r²SCAN": -0.17, "LAK": -0.15, "HSE06": -0.21}}, {"line": "In 3d of atom 25", "is": "a metal with a share of the trapped electrons", "neighbours": "O at 2.16, 2.24, 2.26 and 2.27 Å; nearest metal In at 2.87 Å", "from_the_defect_Å": 1.71, "in_the_perfect_film": "O at 2.02, 2.06, 2.12, 2.17 and 2.22 Å; nearest metal Ga at 3.00 Å", "moved_from_there_Å": 0.4, "s_electrons_gained_in_r²SCAN": 0.14, "initial-state_shift_in_r²SCAN_eV": 0.1, "of_which_the_change_from_the_perfect_film_eV": 0.06, "shift_with_the_hole_eV": {"r²SCAN": -0.49, "LAK": -0.48, "HSE06": -0.54}}, {"line": "In 3d of atom 18", "is": "a metal with a share of the trapped electrons", "neighbours": "O at 2.13, 2.19, 2.20, 2.27 and 2.37 Å; nearest metal In at 2.87 Å", "from_the_defect_Å": 1.84, "in_the_perfect_film": "O at 2.06, 2.07, 2.19, 2.21, 2.23 and 2.25 Å; nearest metal Ga at 3.20 Å", "moved_from_there_Å": 0.31, "s_electrons_gained_in_r²SCAN": 0.06, "initial-state_shift_in_r²SCAN_eV": -0.22, "of_which_the_change_from_the_perfect_film_eV": 0.52, "shift_with_the_hole_eV": {"r²SCAN": -0.67, "LAK": -0.7, "HSE06": -0.73}}], "other_atoms_within_4_Å": {"columns": "the atom (and its neighbours), its distance from the defect in Å, its initial-state shift in r²SCAN, and the change in that from the perfect film, in eV", "rows": ["O 142 (In4) 2.38 -0.04 0.27", "O 150 (In4) 2.50 -0.13 -0.43", "O 117 (In3Ga) 2.54 -0.28 0.04", "In 28 (5 O) 2.61 0.37 -0.07", "O 124 (In3) 2.73 -0.90 0.01", "O 78 (In3Zn) 2.80 -0.62 -0.45", "In 12 (5 O, was 6 O) 2.84 -0.26 0.02", "O 145 (In3) 2.93 0.25 0.17", "O 87 (In3) 2.98 -0.57 0.05", "In 16 (5 O) 3.07 0.05 0.02", "In 14 (5 O) 3.11 -0.31 0.12", "O 141 (In4) 3.11 -0.31 -0.07", "O 121 (In3Ga) 3.28 0.49 -0.11", "O 158 (InGa2) 3.30 -0.34 -0.34", "In 23 (6 O) 3.32 -0.47 -0.10", "Ga 53 (5 O) 3.35 0.06 -0.14", "O 131 (In2Ga) 3.38 -0.20 0.01", "O 157 (In3Ga) 3.47 -0.12 -0.32", "O 82 (In2GaZn) 3.48 -0.01 0.17", "O 143 (In3Ga) 3.56 0.39 -0.08", "Ga 40 (4 O) 3.70 -0.27 -0.24", "O 119 (In2Zn2) 3.75 0.28 -0.27", "In 11 (6 O) 3.78 0.29 -0.09", "In 27 (6 O) 3.84 -0.09 -0.09", "In 0 (4 O) 3.85 0.29 0.11", "O 97 (In2Ga) 3.89 -0.58 -0.06"]}, "initial-state_shifts_in_r²SCAN_of_the_cell's_98_O": {"mean_change_from_the_perfect_film_of_the_17_within_4_Å_eV": -0.11, "greatest_eV": {"here": 0.84, "at_the_same_sites_in_the_perfect_film": 0.85}, "number_over_+0.8_eV": {"here": 1, "at_the_same_sites_in_the_perfect_film": 1}}, "rough_addition_to_the_shifts_beside_the_defect_if_it_were_alone,_with_no_background_or_free_carriers,_as_a_point_charge_in_the_film's_calculated_static_permittivity_eV": -0.19, "mean_seconds_for_one_hole_on_16_vCPUs,_with_the_last_two_starting_from_r²SCAN's_orbitals": {"the start in PBEsol": 289, "r²SCAN": 498, "LAK": 615, "HSE06": 3256}, "run_times": ["r²SCAN ground state, with core levels and field gradients, in VASP, 2 runs (171 atoms): 719 to 859 s each on 16 vCPUs (AMD EPYC).", "single points with a core hole in r²SCAN, then LAK, then HSE06, in VASP, 4 runs (171 atoms): 3,199 to 5,872 s each on 16 vCPUs (AMD EPYC, Intel Xeon).", "LAK ground state, with core levels and field gradients, in VASP (171 atoms): 672 s on 16 vCPUs (AMD EPYC).", "HSE06 ground state, with core levels and field gradients, in VASP (171 atoms): 4,277 s on 16 vCPUs (AMD EPYC)."]}